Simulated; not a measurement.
{"formula": "AgGeF6", "space_group": "P-1", "property": "Bader charges", "method": {"name": "r²SCAN, with Bader's analysis of the density", "program": "our DFT code", "known_error": "In our tests on over 100 crystals, our DFT code's and VASP's mean charges of an element differed by 0.01 e in the median, and by about 0.3 e at most, in perchlorates, where our DFT code's match a calculation with all the electrons."}, "notes": ["A Bader charge is not an oxidation state: in a salt it's usually smaller, and in an alloy it also counts how the atoms share the space.", "Our own script averages the atoms' charges, and gives any maximum of the density on a bond between two like atoms of a non-metal or metalloid to those atoms.", "The remaining notes are on the crystal's structure and ground state.", "r²SCAN can choose the wrong magnetic order, or give one to a crystal that really has none."], "caution": "The crystal's structure or ground state is in some doubt; see the notes after the results.", "structure": {"cell": {"a": 4.942, "b": 5.149, "c": 5.339, "alpha": 65.15, "beta": 89.24, "gamma": 60.14}, "sites": [["Ag", "1a", 0, 0, 0], ["Ge", "1f", 0.5, 0, 0.5], ["F", "2i", 0.1286, 0.1491, 0.2681], ["F", "2i", 0.2654, 0.1597, 0.7273], ["F", "2i", 0.4513, 0.398, 0.2927]], "relaxed_in": "r²SCAN", "starting_structure": "a calculated one, made by putting other elements into a structure from the Materials Project or the Crystallography Open Database and relaxing it with the learned potential PET-OMat"}, "values": {"mean_charges_e": {"Ag": 1.37, "Ge": 2.8, "F": -0.7}, "mean_basin_volumes_Å3": {"Ag": 15.3, "Ge": 5.5, "F": 13.8}}, "ground_state": {"method": "r²SCAN", "program": "our DFT code", "energy_above_hull_meV_per_atom": 0, "magnetic_order": "antiferromagnetic"}, "notes_on_the_results": {"notes": ["The remaining notes are on the crystal's structure and ground state.", "Without a U, the gap in r²SCAN of a compound with moments on an open d shell can be several times too narrow."]}, "run_times": {"this_property": ["Our DFT code, r²SCAN single point with Bader charges (16 atoms, 192 k-points, spin-polarised): 42 s on 16 vCPUs (AMD EPYC)."]}}